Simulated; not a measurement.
{"formula": "PbIn2NpCl8", "space_group": "P2/m", "property": "refractive index and optical absorption", "method": {"name": "r²SCAN+rVV10 by independent particles, moved to HSE06's gap, without excitons, local fields, phonons or spin–orbit coupling", "program": "dft", "known_error": "We have no test on magnets, and in our tests on 54 other crystals with direct gaps over 1.2 eV, it missed the refractive index measured below the gap by 3% on average."}, "notes": ["Spin–orbit coupling, which is left out, splits a partly filled f shell, and may change the gap and this spectrum markedly.", "The onsets share the error of HSE06's gap. We have no test on such magnets, and in our tests on four magnetic dioxides of actinides HSE06 missed the measured gap by 0.3 eV on average.", "Coordinates of k are in the reciprocal axes of the conventional cell.", "The remaining notes are on the crystal's structure and ground state.", "A partly filled 5f shell has several states in r²SCAN, and a calculation can end in one that is up to 0.1 eV per atom above the lowest, with another gap and another ranking of the magnetic orders.", "The ground state's moments on neptunium are the spins alone, without the orbital moments that spin–orbit coupling brings. The real moments on neptunium, and their order, may be quite different, or they may vanish.", "r²SCAN puts the filled 5f levels of neptunium too high and the empty ones too low, so the real gap may be much wider than r²SCAN's, as it was by 1.5 to 2 eV in our tests of three dioxides.", "r²SCAN+rVV10 can choose the wrong magnetic order, or give one to a crystal that really has none."], "caution": "The crystal's structure or ground state is in some doubt; see the notes after the results.", "values": {"refractive_index_at_long_wavelengths": 2.03, "electronic_permittivity": 4.13, "refractive_index_at_589_nm": 1.94, "refractive_index_at_589_nm_by_polarisation": {"at 48° from c": 1.85, "along b": 2.0, "at 36° from a": 2.06}, "birefringence_at_long_wavelengths": 0.221, "birefringence_at_589_nm": 0.209, "abbe_number": null, "onset_of_direct_absorption_at_1_per_μm_eV": 1.83, "onset_above_band_gap_eV": 0.14, "onset_of_direct_absorption_at_10_per_μm_eV": 1.99, "direct_absorption_at_589_nm_per_μm": 8.1, "efficiency_of_an_ideal_solar_cell_0.5_μm_thick_by_direct_absorption_percent": 21.3}, "structure": {"cell": {"a": 7.516, "b": 8.726, "c": 5.836, "beta": 102.18}, "sites": [["Pb", "1a", 0, 0, 0], ["In", "2l", 0.5, 0.2441, 0.5], ["Np", "1b", 0, 0.5, 0], ["Cl", "2m", 0.2305, 0, 0.455], ["Cl", "2n", 0.1948, 0.5, 0.4167], ["Cl", "4o", 0.2196, 0.2736, 0.9293]], "relaxed_in": "r²SCAN+rVV10", "starting_structure": "a calculated one from the Alexandria database"}, "ground_state": {"method": "r²SCAN+rVV10", "program": "dft", "energy_above_hull_meV_per_atom": 145, "magnetic_order": "ferromagnetic", "kind_of_order_is_decided_in_this_method": false}, "notes_on_the_results": {"notes": ["Every transition is moved up by 0.86 eV, which makes the least direct gap 1.71 eV, as in HSE06. That is also its band gap, to within 0.02 eV.", "The transition across r²SCAN+rVV10's least direct gap, at the zone-boundary point k = (0.5, 0.5, −0.5), is forbidden or nearly so: its Kane energy 2|p|²/m is under 0.01 eV. The first transition at that point whose mean Kane energy is 1 eV or more lies 2.82 eV higher.", "Some polarisation reaches 1 per μm at 1.81 eV, and at 1.99 eV all of them do, a spread of 0.18 eV. The first polarisation lies along b and the last at 37° from c, 90° apart.", "Up to 9 eV, the mean ε₂, smoothed by 0.1 eV, has peaks of 1.7 at 2.0 eV, 0.51 at 3.1 eV and 6.8 at 7.1 eV.", "Light of 589 nm lies above the direct gap, so the index there is the real part of a complex one, which we haven't tested and which can change fast with the wavelength. The mean index doesn't rise from 656 nm to 486, where it is 2.42 and 1.99, so it has no Abbe number.", "Sunlight (AM1.5G) offers 22.7 mA/cm² above the band gap of 1.69 eV, of which a film 500 nm thick on a mirror, with no reflection at its front, absorbs 16.7. With only the radiative loss of a perfect absorber with that gap, a film's efficiency would be 21.3%. That is as uncertain as the absorption near the edge.", "The shift exceeds the gap that it corrects, so the strength of the absorption near the edge is uncertain. Where that absorption is strong, the index is uncertain too, even at long wavelengths. In a magnet one shift for all transitions is crude, and those within an ion's own shell, which colour many such crystals, are missing. Local fields would lower the index and the absorption most for light polarised perpendicular to its layers. In our tests on four layered semiconductors, that index less the one within the layers was 0.2 to 0.6 too high, so a large birefringence may be half the real one, and a small one many times too small or of the wrong sign. With Pb and Np, spin–orbit coupling could lower the edge by anything from almost nothing to about 1.2 eV, and no value from this spectrum is corrected for that. If p, d or f levels of Pb and Np form a band edge, spin–orbit coupling mixes them, which can brighten a weak or forbidden transition, though not one that parity forbids, and can shrink the spread between polarisations. r²SCAN+rVV10 misplaces the f levels of Np, so the transitions from or to them are unreliable.", "The remaining notes are on the crystal's structure and ground state.", "The crystal's relaxation moved far from the starting structure.", "The magnetic order is undecided, since the lowest states are too close to rank with confidence.", "The magnetic order is in doubt, since the runs that ranked the orders may have filled the orbitals differently."]}, "run_times": {"this_property": ["HSE06 single point with band energies, 2 runs (12 atoms, 20 k-points, bands at 8 k-points, spin-polarised): 6.5 to 7.2 min each on 16 vCPUs (Intel Xeon).", "PBEsol+U single point, 2 runs (12 atoms, 8 k-points, spin-polarised): 19 to 40 s each on 4 vCPUs (Intel Xeon).", "PBEsol+U search for the lowest filling of the orbitals (12 atoms, 8 k-points, spin-polarised, light settings): 3.0 min on 4 vCPUs (Intel Xeon).", "r²SCAN+rVV10 single point with independent-particle optics, 2 runs (12 atoms, 120 k-points, spin-polarised): 2.6 min (1 k-point for the optics, 32 empty bands) and 13 min (78 empty bands, k·p interpolation between the k-points) on 16 vCPUs (Intel Xeon).", "Together these used 8.1 vCPU-hours."]}}